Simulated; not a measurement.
{"formula": "BaCaSi", "space_group": "Pnma", "property": "band gap", "method": {"name": "HSE06, without phonons or spin–orbit coupling, but for the values that name the coupling", "program": "dft"}, "values": {"band_gap_eV": 0.66, "gap_type": "direct", "valence_top_at": "Γ", "conduction_bottom_at": "Γ", "least_direct_gap_eV": 0.66, "band_gap_with_spin_orbit_eV": 0.66}, "structure": {"cell": {"a": 8.569, "b": 5.076, "c": 9.125}, "sites": [["Ba", "4c", 0.0273, 0.25, 0.1768], ["Ca", "4c", 0.1418, 0.25, 0.5754], ["Si", "4c", 0.2825, 0.25, 0.8927]], "relaxed_in": "r²SCAN", "starting_structure": "a calculated one from the Materials Project"}, "ground_state": {"method": "r²SCAN", "program": "dft", "energy_above_hull_meV_per_atom": 0, "band_gap_eV": 0.44, "magnetic_order": "none"}, "notes_on_the_results": {"notes": ["Spin–orbit coupling doesn't change the gap in r²SCAN on this structure, and so is taken not to change HSE06's."], "on_the_method": {"known_error": "In our tests on 27 semiconductors to which it gave under 1 eV, HSE06 missed the measured gap by 0.2 eV on average."}}, "run_times": {"this_property": ["HSE06 single point with band energies (12 atoms, 54 k-points, bands at 1 k-point): 47 s on 32 vCPUs (AMD EPYC).", "r²SCAN+SOC single point with band energies (12 atoms, 54 k-points, with a search for the band edges): 1.8 min on 16 vCPUs (AMD EPYC).", "Together these used 54 vCPU-minutes.", "Of these, the runs added for a study of the band edges with spin–orbit coupling used 29 vCPU-minutes."]}}